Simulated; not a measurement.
{"formula": "ZrTiNi", "space_group": "P4/nmm", "property": "optical response and colour of a metal", "method": {"name": "r²SCAN", "program": "dft", "known_error": "In our tests on 21 metals, its reflectance near 633 nm missed the measured one by 4 percentage points in the median, but by 19 to 28 in copper, TiN and AuAl₂, and in an earlier test by 38 in VN."}, "notes": ["The spectrum is that of independent particles, without local fields or spin–orbit coupling. The free electrons' damping isn't calculated, but taken as 0.1 eV. The transitions between bands are smeared by 0.1 eV, and their lifetimes, which would smooth peaks and dips, are left out.", "A reflectance is a flat surface's at normal incidence, and the colour is that of its mirror reflection in daylight. They and ε are means over polarisations. The film is free-standing and has that mean ε, and the sunlight is AM1.5G. The sphere is far smaller than the wavelength, and a value for a range is a mean over photon energy. The dip is the lowest clear local minimum from 390 to 750 nm, and its place is only rough.", "The lowest plasmon is taken as the first energy at which ε₁ rises through zero with an ε₂ under 2, or under 5 if that zero is sharp. The strongest peak of energy loss can lie far higher. Over 8 eV ε₁ often grazes zero, so the plasmon can be many eV wide, and another zero could have counted. Its energy hasn't been tested against measurement."], "caution": "The crystal's structure or ground state is in some doubt; see the notes after the results.", "structure": {"origin_choice": 2, "cell": {"a": 4.144, "c": 6.029}, "sites": [["Zr", "2c", 0.25, 0.25, 0.3774], ["Ti", "2a", 0.75, 0.25, 0], ["Ni", "2c", 0.25, 0.25, 0.7853]], "relaxed_in": "r²SCAN", "starting_structure": "a calculated one from the Alexandria database"}, "values": {"unscreened_plasma_energy_of_free_electrons_eV": 2.79, "least_unscreened_plasma_energy_over_polarisations_eV": 2.6, "polarisation_of_plasmon_and_onset": "along c", "lowest_plasmon_eV": 15.26, "interband_onset_eV": null, "reflectance_percent": {"450 nm": 49, "550 nm": 51, "633 nm": 54, "650 nm": 54}, "permittivity_at_633_nm": {"ε1": 3.6, "ε2": 22}, "dip_in_reflectance": {"wavelength_nm": 460, "reflectance_percent": 49}, "interband_ε2": {"0.5 eV": 23, "0.75 eV": 24, "1 eV": 36, "1.25 eV": 35, "1.5 eV": 33, "2 eV": 22, "3 eV": 20, "5 eV": 9.0}, "colour_CIELAB": {"L*": 77, "a*": 2, "b*": 1, "C*": 3}, "sunlight_absorbed_by_an_opaque_piece_percent": 45, "daylight_through_a_10_nm_film_percent": 22, "width_of_hyperbolic_range_eV": 0.0, "absorption_of_a_small_sphere_in_water_um2_per_um3": {"400 to 700 nm": 11, "700 to 1350 nm": 3.7}, "mean_interband_ε2_from_800_to_2500_nm": 31}, "ground_state": {"method": "r²SCAN", "program": "dft", "energy_above_hull_meV_per_atom": 16, "magnetic_order": "none"}, "notes_on_the_results": {"notes": ["The free electrons' plasma energy is 2.79 eV (2.6 across c and 3.1 along c). The plasmon is given for light polarised along c, where the crystal conducts best. That polarisation's ε₁ first rises through zero at 0.50 eV, but with an ε₂ of 43 that is too damped to count as a plasmon. The lowest zero that is sharp, or has little loss, is the plasmon at 15.26 eV.", "Up to 8 eV, the mean ε₂ of the transitions between bands has local peaks of 36 at 1.1 eV and 4.8 at 7.5 eV. For light polarised along c, the ε₂ of the transitions between bands is already over 1 at 0.3 eV, the lowest energy that is looked at, so no onset is given. A clear window, in which it stays under 1 just above the plasmon, is looked for only where the plasmon lies under 5 eV.", "At 633 nm, by axis, ε is 8.6 + 21i across c and −6.5 + 25i along c. Depending on the polarisation, it reflects 50% across c and 62% along c, a contrast of 12 points.", "The absorption of a small sphere of it in water has no strong, clear peak between 0.5 and 5 eV, but rises to 54 μm² per μm³ by 5 eV. The sphere's plasmon needs ε₁ near −3.5 and a small ε₂.", "From 1.63 eV to 2.39 eV, ε₁ is negative for one polarisation and positive for another, and that is the widest of several such stretches. But to count as hyperbolic it has to be larger in size than ε₂ in both, and no such range is 0.05 eV wide. Within that stretch it comes nearest at 2.04 eV, where ε is 7.7 + 22i across c and −6.0 + 21i along c.", "The remaining notes are on the crystal's structure and ground state.", "The crystal lies 16 meV per atom above another structure of this formula, one built by analogy with a form of ZrNiSi, in space group Pnma."]}, "run_times": {"this_property": ["r²SCAN single point with independent-particle optics (6 atoms, 576 k-points, 105 bands, k·p interpolation between the k-points): 60 s on 4 vCPUs (AMD EPYC)."]}}